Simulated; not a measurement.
{"formula": "Cd4Te3Se", "space_group": "R3m", "property": "point defect", "of": {"defect": "Se on Cd's site", "site": ["Cd", "3a", 0, 0, 0.7424]}, "method": {"name": "DD-RSH-CAM supercell at one k-point, with the atoms held where r²SCAN+rVV10 left them after a search in PBEsol, and corrected for its size", "program": "VASP 6.6.1, with our DFT code for the band gap and the permittivities, and pydefect 0.10.1 for the correction", "known_error": "This sort of defect wasn't checked systematically, but donors' levels deeper than 0.1 eV were 0.4 eV from measured ones on average, and anion vacancies' 0.2 eV."}, "notes": ["Charges from +4 to 0 were calculated, in a supercell of 56 atoms whose images lie 12.0 Å apart. There, at one mean-value k-point, away from Γ, VASP relaxed 19 defect structures with PBEsol, and then, with r²SCAN+rVV10, the best at each charge that the defect held. A relaxation stops, often at its first step in the second functional, once it is predicted to gain under 4 meV more in the first or 8 meV in the second, and that gain is counted. One that runs out of steps may have up to 50 meV left. The size correction (after Kumagai and Oba) uses a static permittivity of 10.5 to 10.6 by axis. Of three sites it is on the one that is lowest at a charge of +4, by 0.43 and 0.52 eV in PBEsol. Its other charges were started only there, and on another site its levels may differ. Of the four sites that Cd has, only three were calculated.", "The remaining notes are on the crystal's structure and ground state.", "Without spin–orbit coupling, a narrow gap in r²SCAN+rVV10 of a compound of Sb, Te, Hg or Tl can be too wide as well as too narrow.", "With spin–orbit coupling a gap in r²SCAN+rVV10 is usually too narrow, so it needn't be nearer the real one than the gap without."], "caution": "Some of these results are doubtful; see the notes after them.", "structure": {"cell": {"a": 4.536, "c": 44.43}, "sites": [["Cd", "3a", 0, 0, 0], ["Cd", "3a", 0, 0, 0.2473], ["Cd", "3a", 0, 0, 0.4948], ["Cd", "3a", 0, 0, 0.7424], ["Te", "3a", 0, 0, 0.184], ["Te", "3a", 0, 0, 0.4315], ["Te", "3a", 0, 0, 0.9364], ["Se", "3a", 0, 0, 0.6829]], "relaxed_in": "r²SCAN+rVV10", "starting_structure": "a calculated one from the Alexandria database"}, "values": {"host_band_gap_eV": 1.58, "stable_charges": [2, 1, 0], "further_charges_may_be_stable": true, "transition_levels": [{"charges": "+2/+1", "above_valence_band_eV": 0.12, "below_conduction_band_eV": 1.46}, {"charges": "+1/0", "above_valence_band_eV": 0.31, "below_conduction_band_eV": 1.26}]}, "ground_state": {"method": "r²SCAN+rVV10", "program": "our DFT code", "energy_above_hull_meV_per_atom": 14, "magnetic_order": "none"}, "notes_on_the_results": {"notes": ["VASP then ran DD-RSH-CAM on three of the defect's structures and on the perfect cell, with the atoms held. Those are the states that were stable in r²SCAN or might become so, and the hybrid hasn't tested any other charge. The valence-band top is the perfect cell's highest level, moved by r²SCAN's step from its k-point to the true top, and the gap of 1.6 eV is DD-RSH-CAM's by our DFT code. These values leave out spin–orbit coupling, which narrows the ground state's gap by 0.26 eV. DD-RSH-CAM's share of exact exchange falls from 100% at short range to 14% at long range, which is the inverse of the crystal's electronic permittivity, and is half way between at 0.4 Å.", "As the Fermi level rises through the gap, the defect's charge goes from +2 to +1, then 0. (+2/+1) lies 0.12 eV above the valence-band top and 1.46 eV below the conduction-band bottom. (+1/0) lies 0.31 eV above the valence-band top and 1.26 eV below the conduction-band bottom. No negative state was found to be stable in the gap.", "Counting from the valence-band top, the study from r²SCAN+rVV10's energies, in HSE06's gap of 1.2 eV, has (+1/0) at 0.16 eV. That puts (+1/0) 1.03 eV below HSE06's conduction-band bottom.", "At a charge of +2, it has 1 Se at 2.61 Å and 3 Te at 2.77 to 2.85 Å, where Cd had 1 Se at 2.64 Å and 3 Te at 2.80 Å. At a charge of +1, with one unpaired electron and 80% of the atoms' spin on one Te and one Se, it has 1 Se at 2.60 Å and 3 Te at 2.75 to 3.26 Å, where Cd had 1 Se at 2.64 Å and 3 Te at 2.80 Å, and lies 0.6 Å off the site. At a charge of 0, it has 3 Te at 2.74 to 2.77 Å, where Cd had 1 Se at 2.64 Å and 3 Te at 2.80 Å (of which 1 Se is now 3.55 Å away), and lies 1.1 Å off the site.", "No run was made at a negative charge, since the search stops where PBEsol shows no level of the defect's own for more electrons, so such a state isn't ruled out. That near the valence-band top, and at so high a charge, (+2/+1) may not lie in the gap at all, given the error of the correction for the cell's size.", "Places off the site weren't searched at a charge of +4, and so small an ion may lie lower at one. Only the nearest neighbours are listed, so longer bonds may be left out.", "The charge +1 is stable by only 0.10 eV, which is within this method's error, so it may not be stable at all.", "The remaining notes are on the crystal's structure and ground state.", "Another structure of this formula, one from the Materials Project in space group Pmm2, lies 6 meV per atom below the crystal."]}, "run_times": {"this_property": ["Our DFT code, r²SCAN DFPT permittivity and Born charges with their ground state (8 atoms, 128 k-points, 432-point k-mesh for the density and further k-points of its own for the field's response): 1.9 min on 16 vCPUs (AMD EPYC).", "Our DFT code, RPA@r²SCAN dielectric matrix at one q-point with its ground state (8 atoms, 4 k-points, 1,101 empty bands, 150 eV screening cutoff): 22 s on 16 vCPUs (AMD EPYC).", "Our DFT code, DD-RSH-CAM single point (8 atoms, 100 k-points): 1.8 min on 16 vCPUs (AMD EPYC).", "Our DFT code, r²SCAN single point, 2 runs (8 atoms): 11 s (49 k-points) and 16 s (128 k-points) on 4 vCPUs (AMD EPYC).", "Our DFT code, r²SCAN single point with band energies, 3 runs (8 atoms, 100 k-points): from 12 s (bands at 3 k-points) to 24 s (bands at 59 k-points) on 4 vCPUs, summing to 59 s.", "Our DFT code, HSE06 single point (8 atoms, 100 k-points): 95 s on 16 vCPUs (AMD EPYC).", "Our DFT code, r²SCAN DFPT Γ-point phonons, permittivity and Born charges with their ground state (8 atoms, 100 k-points, 675-point k-mesh for the density and further k-points of its own for the field's response): 1.9 min on 16 vCPUs (AMD EPYC).", "pydefect, finite-size charge corrections, 18 runs: 2 to 3 s each on 4 vCPUs, summing to 47 s.", "Its runs, timed or not, include those on the perfect crystal, and the semilocal search for the defect's structures."]}}